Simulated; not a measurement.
{"formula": "BaSrAl", "space_group": "I4mm", "property": "magnetic moments under pressure", "method": {"name": "r²SCAN, from cells of slightly less and more volume with the shape and atoms relaxed, at 0 K", "program": "dft", "known_error": "In our tests of r²SCAN on three strongly magnetic metals, the net moment's fall with pressure was within 12% of the measured one in two of them, but three times too small in YFe₂, and in 29 crystals whose d ln m/d ln V was 1 or more, another meta-GGA found no magnetic order in half, and typically differed by a factor of two in the rest."}, "caution": "Some of these results are doubtful; see the notes after them.", "values": {"log_moment_slope_with_log_volume": null, "hydrostatic_bulk_modulus_GPa": null}, "structure": {"cell": {"a": 4.112, "c": 15.002}, "sites": [["Ba", "2a", 0, 0, 0], ["Sr", "2a", 0, 0, 0.256], ["Al", "2a", 0, 0, 0.6383]], "relaxed_in": "r²SCAN", "starting_structure": "a calculated one from the Alexandria database"}, "ground_state": {"method": "r²SCAN", "program": "dft", "energy_above_hull_meV_per_atom": 78, "magnetic_order": "ferromagnetic", "kind_of_order_is_decided_in_this_method": false}, "notes_on_the_results": {"notes": ["With 2% less and more volume (steps of 0.02 in ln V), and the shape and atoms relaxed, in the same magnetic order, the pressure changes by +0.34 and −0.31 GPa, which is a bulk modulus of 16.3 GPa. Each 1% of volume changes a by 0.23% and c by 0.54%. Since layers, chains and molecules are too easily squeezed without dispersion forces, that modulus can't be trusted, and nor can a slope per GPa, so neither counts as a result.", "The integral of the spin density's size, which is 0.18 μB per atom, changes by −1.59% when squeezed and by +0.71% when stretched. Those make no single slope, as where the spin state changes. The squeezed side alone gives a d ln m/d ln V of 0.79 and the stretched side 0.35, and neither counts as a result.", "The remaining notes are on the crystal's structure and ground state.", "The magnetic order is undecided, since no order with opposed spins was tried. DFT often gives a metal weak moments that the real one lacks, so this one's may not be real."]}, "run_times": {"this_property": ["r²SCAN relaxation in a fixed cell, 5 runs (3 atoms, 1,728 k-points, spin-polarised): from 28 s (1 step) to 74 s (3 steps) on 16 vCPUs (Intel Xeon), summing to 4.2 min."]}}